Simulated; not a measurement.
{"formula": "Li3ErSb2", "space_group": "P-3m1", "property": "electric field gradients and quadrupole couplings", "method": {"name": "r²SCAN", "program": "our DFT code", "known_error": "In our tests on 74 crystals, 83 quadrupole couplings of various elements lay typically 10% from the measured ones, and within 25% four times in five, though small ones can be far off."}, "notes": ["The gradients are for atoms at rest. Vzz is the tensor's principal value of largest size. A coupling is the size of eQVzz/h, for the isotope's tabulated quadrupole moment Q (Stone, IAEA, INDC(NDS)-0833, 2021). A site's number counts its element's sites in the structure's order.", "Spin–orbit coupling is left out, which can move the gradients at and beside Sb. In our tests it moved some heavy elements' by next to nothing, and Bi's in Bi₂Se₃ by over half.", "In our tests on five metals of lanthanides with 4f in the core, each relaxed in both codes, our DFT code's and VASP's gradients at atoms other than the lanthanide and Pt differed by up to a quarter, and small ones and their asymmetries by more.", "Any hyperfine field from the 4f moments of Er is left out.", "The remaining notes are on the crystal's structure and ground state.", "Er is calculated as trivalent, with its 4f electrons held in the core, so their moment and levels are left out. Its PAW file is pslibrary's, regenerated with an added f projector that was set by agreement with VASP.", "The ground state's values with spin–orbit coupling are our DFT code's without it, plus the changes that VASP finds in r²SCAN, since our DFT code can't add it with our PAW files that hold 4f electrons in the core."], "caution": "Some of these results are doubtful; see the notes after them.", "structure": {"cell": {"a": 4.513, "c": 7.129}, "sites": [["Li", "1a", 0, 0, 0], ["Li", "2d", "1/3", "2/3", 0.1481], ["Er", "1b", 0, 0, 0.5], ["Sb", "2d", "1/3", "2/3", 0.7459]], "relaxed_in": "r²SCAN", "starting_structure": "a calculated one, made by putting other elements into a structure from the Materials Project or the Crystallography Open Database and relaxing it with the learned potential PET-OMat"}, "values": {"sites": {"Li1": {"Vzz_1e21_V_per_m2": -0.02}, "Li2": {"Vzz_1e21_V_per_m2": 0.01}, "Er": {"Vzz_1e21_V_per_m2": null}, "Sb": {"Vzz_1e21_V_per_m2": 0.4, "asymmetry": 0.0, "Vzz_axis": "along c (towards a neighbouring Li)", "isotope": "121Sb", "quadrupole_coupling_size_MHz": 5.31, "highest_NQR_line_MHz": 1.59}}}, "ground_state": {"method": "r²SCAN", "program": "our DFT code", "energy_above_hull_meV_per_atom": 0, "magnetic_order_without_4f_moments": "none"}, "notes_on_the_results": {"notes": ["In 10²¹ V/m², Vzz comes out as −2.72 (asymmetry 0.00) at Er. That isn't given as a value, since the 4f electrons are frozen as a round shell, which leaves out their own gradient.", "By Löwdin's projections, Sb's p orbital along the axis of Vzz holds 1.49 electrons, and the two across it 1.49 each on average. These counts move charge from anions to cations, so they compare only between sites with like neighbours, and to about 0.03 electron. In our tests an imbalance of under 0.2 electron followed the gradient poorly.", "At Li1 and Li2, a coarser mesh of k-points may change the gradient by up to a quarter, or by 0.04 × 10²¹ V/m² where it is small.", "At Li1 the asymmetry comes out as 0.00, and 7Li's coupling and highest NQR line as 0.023 and 0.012 MHz. Only Vzz is given as a value, and it shows only that the gradient is near zero, since in a metal so small a one may be mostly the k-mesh's noise.", "At Li2 the asymmetry comes out as 0.00, and 7Li's coupling and highest NQR line as 0.01 and 0.005 MHz. Only Vzz is given as a value, and it shows only that the gradient is near zero, since in a metal so small a one may be mostly the k-mesh's noise.", "The remaining notes are on the crystal's structure and ground state.", "The ground state's bands, in r²SCAN, touch or overlap only slightly, and that functional can close a real gap."]}, "run_times": {"this_property": ["Our DFT code, r²SCAN single point with electric field gradients (6 atoms, 3,600 k-points): 14 s on 16 vCPUs (Intel Xeon).", "Our DFT code, r²SCAN single point with electric field gradients (6 atoms, 1,728 k-points): 24 s on 4 vCPUs (Intel Xeon).", "Our DFT code, r²SCAN single point (6 atoms, 847 k-points): 22 s on 4 vCPUs (Intel Xeon).", "Together these used 6.8 vCPU-minutes."]}}